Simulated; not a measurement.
{"material": "Os(0001) on W-ended W₂B(001) (CuAl₂ structure)", "family": "metal films on borides", "design": {"metal": "Os(0001)", "substrate": "W2B(001):W"}, "interface": "Os(0001) on W-ended W₂B(001) (CuAl₂ structure)", "metal_structure": "hcp", "model": "A clean film on a clean face, at 0 K. It is strained to a common cell with at least six of its atoms to a layer, and never to a smaller one or a multiple of that, even where the two lattices match, so it usually meets the face at many different sites. The work of adhesion is the work to part them, or twice the metal's surface energy if that is less. The contact angle follows from it by the Young–Dupré equation.", "method": "r²SCAN+rVV10 with PAW at 450 eV, in the DFT code. The learned potential PET-MAD searched for the face's reconstruction and the film's placing, and DFT relaxed the lowest that it found, with the ceramic's lower half held and the film's outer layers rigid. There is no dipole correction. Each material's crystal and surface energy, and an insulator's band edges, were calculated once beforehand, and aren't among this design's timed runs.", "check_against_measurements": {"summary": "The work of adhesion was compared with published wetting, mostly read at second hand (Samsonov 1973, Passerone 2006 and 2007, and others). Nearly all is of liquid drops, whose works were divided by 0.78, the median ratio of the liquids' measured tensions to the calculated surface energies. On 18 pairs, changes were 1.21 J/m² off, against 1.36 for predicting none. All 18 were calculated to wet fully, though 13 were measured at over 90°, perhaps on oxidised faces. Each value is then twice the metal's surface energy, whatever the substrate. With one disputed pair, Cu on TiB₂, the method is no better than predicting no change. The height is unchecked. Those pairs are all on TiB₂, ZrB₂ and HfB₂, so the other borides are unchecked, as are films of Sb, Bi and compounds.", "properties": {"work of adhesion": {"bar": "missed, with an error in a change of 1.21 J/m² where at most 0.45 was allowed, and 55% of signs right where 80% were needed", "least_change_taken_as_resolved": "1.3 J/m²"}}}, "warnings": ["This face's ending names its highest atoms, or an ionic crystal's highest cation, which needn't make up its whole outer plane."], "work_of_adhesion_J_per_m2": 6.32, "work_to_part_J_per_m2": 6.32, "work_to_part_before_sides_relax_J_per_m2": 6.95, "work_to_part_by_PET_MAD_J_per_m2": 5.54, "given_back_as_sides_relax_J_per_m2": {"film": 0.4, "ceramic": 0.23}, "contact_angle_degrees": 43, "metal_surface_energy_J_per_m2": 3.64, "ceramic_surface_energy_mean_of_both_faces_J_per_m2": 3.58, "first_layer_above_highest_ceramic_atom_angstrom": 2.23, "first_layer_to_nearest_ceramic_atom": {"Os–W": {"least_angstrom": 2.48, "mean_angstrom": 2.59, "film_atoms": 15, "film_atoms_near_the_least": 15, "near_means_within_angstrom": 0.35}, "Os–B": {"least_angstrom": 3.3, "mean_angstrom": 3.79, "film_atoms": 15, "film_atoms_near_the_least": 2, "near_means_within_angstrom": 0.35}}, "in_the_top_angstrom_of_a_cell_of_the_bare_face": "4 W and 1 B", "area_angstrom2": 92.4, "film_principal_strains": [-0.004, -0.0416], "angle_as_laid_between_film_shortest_in_plane_bond_and_face_shortest_repeat_degrees": 15.9, "k_mesh": [4, 2, 1], "crystals": ["W₂B is indexed in I4/mcm, with a = 5.551 Å, c = 4.748 Å, as DFT relaxed it. It started from the Crystallography Open Database's entry 1511333, which PET-MAD relaxed first."], "structure_relaxed_by_PET_MAD": {"cell_angstrom": [[5.551, 5.551, 0.0], [-5.551, 11.102, 0.0], [0.0, 0.0, 27.725]], "elements": ["W", "W", "W", "W", "W", "W", "W", "W", "W", "W", "W", "W", "B", "B", "B", "B", "B", "B", "W", "W", "W", "W", "W", "W", "W", "W", "W", "W", "W", "W", "B", "B", "B", "B", "B", "B", "W", "W", "W", "W", "W", "W", "W", "W", "W", "W", "W", "W", "B", "B", "B", "B", "B", "B", "W", "W", "W", "W", "W", "W", "W", "W", "W", "W", "W", "W", "B", "B", "B", "B", "B", "B", "Os", "Os", "Os", "Os", "Os", "Os", "Os", "Os", "Os", "Os", "Os", "Os", "Os", "Os", "Os", "Os", "Os", "Os", "Os", "Os", "Os", "Os", "Os", "Os", "Os", "Os", "Os", "Os", "Os", "Os", "Os", "Os", "Os", "Os", "Os", "Os", "Os", "Os", "Os", "Os", "Os", "Os", "Os", "Os", "Os", "Os", "Os", "Os", "Os", "Os", "Os", "Os", "Os", "Os", "Os", "Os", "Os", "Os", "Os", "Os"], "positions_angstrom": [[-1.084, 9.269, 13.365], [-0.874, 14.874, 13.335], [-0.977, 3.744, 13.39], [0.935, 12.776, 13.377], [0.979, 1.842, 13.386], [0.98, 7.425, 13.333], [-3.778, 10.103, 13.341], [1.927, 4.703, 13.353], [1.749, 10.067, 13.344], [-1.798, 6.43, 13.397], [-1.872, 12.129, 13.4], [3.84, 6.609, 13.367], [-2.826, 8.268, 12.2], [-2.762, 13.919, 12.203], [2.8, 8.338, 12.099], [0.024, 16.695, 12.105], [0.029, 5.554, 12.209], [-0.058, 11.053, 12.185], [1.819, 12.009, 10.985], [-3.696, 12.064, 10.99], [1.844, 6.494, 10.977], [-1.869, 10.15, 10.989], [3.724, 4.628, 10.981], [-1.823, 4.627, 10.992], [-0.953, 7.376, 11.007], [-0.95, 12.934, 11.0], [4.631, 7.409, 10.959], [-4.616, 9.245, 10.972], [0.951, 3.729, 11.013], [0.909, 9.257, 10.96], [0.015, 0.001, 9.83], [0.005, 5.554, 9.798], [-0.015, 11.101, 9.798], [-2.777, 8.311, 9.799], [2.779, 2.784, 9.798], [2.776, 8.336, 9.835], [-0.943, 9.269, 8.586], [-0.943, 14.82, 8.586], [-0.943, 3.718, 8.586], [0.943, 12.934, 8.586], [0.943, 1.833, 8.586], [0.943, 7.384, 8.586], [-3.718, 10.159, 8.586], [1.833, 4.608, 8.586], [1.833, 10.159, 8.586], [-1.833, 6.494, 8.586], [-1.833, 12.044, 8.586], [3.718, 6.494, 8.586], [-2.776, 8.326, 7.439], [2.775, 2.775, 7.439], [2.775, 8.326, 7.439], [0.0, 0.0, 7.448], [0.0, 5.551, 7.448], [0.0, 11.102, 7.448], [1.818, 12.063, 6.24], [-3.732, 12.063, 6.24], [1.818, 6.512, 6.24], [-1.818, 10.14, 6.24], [3.733, 4.589, 6.24], [-1.818, 4.589, 6.24], [-0.961, 7.369, 6.24], [-0.961, 12.92, 6.24], [4.59, 7.369, 6.24], [-4.589, 9.283, 6.24], [0.961, 3.732, 6.24], [0.961, 9.283, 6.24], [-5.551, 11.101, 5.51], [0.0, 5.55, 5.51], [0.0, 11.101, 5.51], [-2.775, 8.326, 5.5], [-2.775, 13.877, 5.5], [2.776, 8.326, 5.5], [4.797, 17.436, 15.738], [1.036, 13.844, 15.704], [-1.643, 14.438, 15.729], [2.959, 15.599, 15.674], [0.205, 16.359, 15.458], [-2.375, 17.009, 15.759], [2.149, 18.12, 15.72], [-0.488, 18.877, 15.713], [-2.981, 19.602, 15.414], [1.316, 20.683, 15.711], [-1.21, 21.538, 15.751], [-3.736, 22.346, 15.661], [0.637, 23.304, 15.734], [-1.902, 24.189, 15.731], [0.025, 25.947, 15.689], [0.697, 12.268, 17.884], [2.522, 14.12, 17.877], [-0.098, 14.86, 17.838], [4.408, 15.937, 17.875], [1.767, 16.663, 17.856], [-0.827, 17.405, 17.87], [3.644, 18.505, 17.89], [1.032, 19.23, 17.901], [-1.566, 20.006, 17.87], [2.862, 21.096, 17.888], [0.293, 21.841, 17.9], [-2.286, 22.628, 17.891], [-3.409, 18.176, 17.846], [-0.418, 24.463, 17.862], [-4.099, 20.766, 17.86], [4.735, 17.427, 20.07], [1.034, 13.726, 20.07], [-1.556, 14.466, 20.07], [2.885, 15.577, 20.07], [0.294, 16.317, 20.07], [-2.296, 17.057, 20.07], [2.145, 18.167, 20.07], [-0.446, 18.907, 20.07], [-3.036, 19.647, 20.07], [1.405, 20.757, 20.07], [-1.186, 21.498, 20.07], [-3.776, 22.238, 20.07], [0.664, 23.348, 20.07], [-1.926, 24.088, 20.07], [-0.076, 25.938, 20.07], [0.664, 12.246, 22.225], [2.515, 14.096, 22.225], [-0.076, 14.837, 22.225], [4.365, 15.947, 22.225], [1.775, 16.687, 22.225], [-0.816, 17.427, 22.225], [3.625, 18.537, 22.225], [1.035, 19.277, 22.225], [-1.556, 20.017, 22.225], [2.885, 21.128, 22.225], [0.294, 21.868, 22.225], [-2.296, 22.608, 22.225], [-3.406, 18.167, 22.225], [-0.446, 24.458, 22.225], [-4.146, 20.757, 22.225]]}, "structure_relaxed_by_DFT": {"cell_angstrom": [[5.551, 5.551, 0.0], [-5.551, 11.102, 0.0], [0.0, 0.0, 27.725]], "elements": ["W", "W", "W", "W", "W", "W", "W", "W", "W", "W", "W", "W", "B", "B", "B", "B", "B", "B", "W", "W", "W", "W", "W", "W", "W", "W", "W", "W", "W", "W", "B", "B", "B", "B", "B", "B", "W", "W", "W", "W", "W", "W", "W", "W", "W", "W", "W", "W", "B", "B", "B", "B", "B", "B", "W", "W", "W", "W", "W", "W", "W", "W", "W", "W", "W", "W", "B", "B", "B", "B", "B", "B", "Os", "Os", "Os", "Os", "Os", "Os", "Os", "Os", "Os", "Os", "Os", "Os", "Os", "Os", "Os", "Os", "Os", "Os", "Os", "Os", "Os", "Os", "Os", "Os", "Os", "Os", "Os", "Os", "Os", "Os", "Os", "Os", "Os", "Os", "Os", "Os", "Os", "Os", "Os", "Os", "Os", "Os", "Os", "Os", "Os", "Os", "Os", "Os", "Os", "Os", "Os", "Os", "Os", "Os", "Os", "Os", "Os", "Os", "Os", "Os"], "positions_angstrom": [[-1.087, 9.236, 13.357], [-0.874, 14.847, 13.313], [-0.955, 3.739, 13.384], [0.898, 12.769, 13.373], [0.976, 1.825, 13.39], [0.984, 7.435, 13.313], [-3.8, 10.075, 13.305], [1.926, 4.721, 13.342], [1.749, 10.059, 13.312], [-1.801, 6.424, 13.401], [-1.875, 12.095, 13.409], [3.844, 6.619, 13.366], [-2.826, 8.251, 12.202], [-2.771, 13.908, 12.223], [2.81, 8.328, 12.102], [0.01, 16.692, 12.109], [0.028, 5.554, 12.219], [-0.065, 11.045, 12.193], [1.81, 12.014, 10.96], [-3.71, 12.064, 10.975], [1.844, 6.501, 10.947], [-1.86, 10.137, 10.961], [3.727, 4.621, 10.956], [-1.815, 4.614, 10.974], [-0.958, 7.359, 10.985], [-0.964, 12.92, 10.983], [4.624, 7.395, 10.932], [-4.611, 9.245, 10.939], [0.963, 3.739, 10.989], [0.923, 9.262, 10.93], [0.017, -0.003, 9.815], [0.003, 5.553, 9.798], [-0.02, 11.101, 9.8], [-2.776, 8.305, 9.798], [2.78, 2.78, 9.802], [2.777, 8.339, 9.814], [-0.943, 9.269, 8.586], [-0.943, 14.82, 8.586], [-0.943, 3.718, 8.586], [0.943, 12.934, 8.586], [0.943, 1.833, 8.586], [0.943, 7.384, 8.586], [-3.718, 10.159, 8.586], [1.833, 4.608, 8.586], [1.833, 10.159, 8.586], [-1.833, 6.494, 8.586], [-1.833, 12.044, 8.586], [3.718, 6.494, 8.586], [-2.776, 8.326, 7.439], [2.775, 2.775, 7.439], [2.775, 8.326, 7.439], [0.0, 0.0, 7.448], [0.0, 5.551, 7.448], [0.0, 11.102, 7.448], [1.818, 12.063, 6.24], [-3.732, 12.063, 6.24], [1.818, 6.512, 6.24], [-1.818, 10.14, 6.24], [3.733, 4.589, 6.24], [-1.818, 4.589, 6.24], [-0.961, 7.369, 6.24], [-0.961, 12.92, 6.24], [4.59, 7.369, 6.24], [-4.589, 9.283, 6.24], [0.961, 3.732, 6.24], [0.961, 9.283, 6.24], [-5.551, 11.101, 5.51], [0.0, 5.55, 5.51], [0.0, 11.101, 5.51], [-2.775, 8.326, 5.5], [-2.775, 13.877, 5.5], [2.776, 8.326, 5.5], [4.811, 17.503, 15.714], [1.06, 13.9, 15.649], [-1.594, 14.489, 15.698], [2.992, 15.633, 15.57], [0.24, 16.408, 15.385], [-2.341, 17.046, 15.752], [2.168, 18.181, 15.719], [-0.463, 18.913, 15.693], [-2.96, 19.62, 15.391], [1.351, 20.72, 15.666], [-1.176, 21.56, 15.716], [-3.728, 22.379, 15.57], [0.667, 23.35, 15.707], [-1.873, 24.227, 15.697], [0.064, 25.956, 15.625], [0.724, 12.303, 17.875], [2.544, 14.169, 17.859], [-0.06, 14.895, 17.843], [4.428, 15.984, 17.845], [1.791, 16.709, 17.847], [-0.803, 17.452, 17.868], [3.658, 18.561, 17.881], [1.054, 19.28, 17.889], [-1.551, 20.053, 17.857], [2.891, 21.146, 17.879], [0.312, 21.883, 17.878], [-2.268, 22.658, 17.871], [-3.386, 18.214, 17.848], [-0.395, 24.507, 17.853], [-4.09, 20.816, 17.853], [4.754, 17.471, 20.018], [1.053, 13.77, 20.018], [-1.537, 14.511, 20.018], [2.904, 15.621, 20.018], [0.313, 16.361, 20.018], [-2.277, 17.101, 20.018], [2.164, 18.211, 20.018], [-0.427, 18.951, 20.018], [-3.017, 19.691, 20.018], [1.424, 20.802, 20.018], [-1.167, 21.542, 20.018], [-3.757, 22.282, 20.018], [0.683, 23.392, 20.018], [-1.907, 24.132, 20.018], [-0.057, 25.982, 20.018], [0.683, 12.29, 22.174], [2.534, 14.141, 22.174], [-0.057, 14.881, 22.174], [4.384, 15.991, 22.174], [1.794, 16.731, 22.174], [-0.797, 17.471, 22.174], [3.644, 18.581, 22.174], [1.054, 19.321, 22.174], [-1.537, 20.061, 22.174], [2.904, 21.172, 22.174], [0.313, 21.912, 22.174], [-2.277, 22.652, 22.174], [-3.387, 18.211, 22.174], [-0.427, 24.502, 22.174], [-4.127, 20.802, 22.174]]}, "run_times": ["search of a film's placings with PET-MAD (132 atoms): 68 s on 16 vCPUs (AMD EPYC).", "r²SCAN+rVV10 relaxation of a slab, 5 runs (60 to 132 atoms): 67 to 947 s each on 16 vCPUs (AMD EPYC, Intel Xeon)."]}